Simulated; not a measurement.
{"formula": "Sr6As2N", "space_group": "P2_1/c", "property": "electric field gradients and quadrupole couplings", "method": {"name": "r²SCAN+rVV10", "program": "dft", "known_error": "In our tests on 74 crystals, none a known magnet or with a U, 83 quadrupole couplings lay typically 10% from the measured ones, but small ones can be far off, and in four salts with nearly degenerate d orbitals Fe's Mössbauer splittings were mostly 1.6 to 3 times too large."}, "notes": ["The gradients are for atoms at rest. Vzz is the tensor's principal value of largest size. A coupling is the size of eQVzz/h, for the isotope's tabulated quadrupole moment Q (Stone, IAEA, INDC(NDS)-0833, 2021). A site's number counts its element's sites in the structure's order.", "The remaining notes are on the crystal's structure and ground state.", "r²SCAN+rVV10 can give a metal moments that are too large, or that the real one lacks, and can choose the wrong order."], "caution": "Some of these results are doubtful; see the notes after them.", "values": {"sites": {"Sr1": {"Vzz_1e21_V_per_m2": 5.84, "asymmetry": 0.77, "isotope": "87Sr", "quadrupole_coupling_size_MHz": 43.1, "highest_NQR_line_MHz": 6.82}, "Sr2": {"Vzz_1e21_V_per_m2": 7.43, "asymmetry": 0.97, "isotope": "87Sr", "quadrupole_coupling_size_MHz": 54.8, "highest_NQR_line_MHz": 8.4}, "Sr3": {"Vzz_1e21_V_per_m2": -6.76, "asymmetry": 0.34, "isotope": "87Sr", "quadrupole_coupling_size_MHz": 49.8, "highest_NQR_line_MHz": 8.23}, "As": {"Vzz_1e21_V_per_m2": -5.96, "asymmetry": 0.72, "Vzz_axis": "at 23° to its shortest bond (to Sr)", "isotope": "75As", "quadrupole_coupling_size_MHz": 44.9, "highest_NQR_line_MHz": 24.3}, "N": {"Vzz_1e21_V_per_m2": -1.4, "asymmetry": 0.74, "isotope": "14N", "quadrupole_coupling_size_MHz": 0.693, "highest_NQR_line_MHz": 0.649}}}, "structure": {"cell": {"a": 7.013, "b": 8.297, "c": 11.896, "beta": 124.31}, "sites": [["Sr", "4e", 0.1266, 0.034, 0.245], ["Sr", "4e", 0.201, 0.7103, 0.0557], ["Sr", "4e", 0.3659, 0.1533, 0.0578], ["As", "4e", 0.301, 0.1131, 0.7458], ["N", "2a", 0, 0, 0]], "relaxed_in": "r²SCAN+rVV10", "starting_structure": "a calculated one from the Alexandria database"}, "ground_state": {"method": "r²SCAN+rVV10", "program": "dft", "energy_above_hull_meV_per_atom": 58, "magnetic_order": "ferromagnetic", "kind_of_order_is_decided_in_this_method": false}, "notes_on_the_results": {"notes": ["The run for the nuclei lost most of the crystal's weak moments, so its values aren't those of the magnetic state.", "By Löwdin's projections, As's p orbital along the axis of Vzz holds 1.37 electrons, and the two across it 1.33 each on average. These counts move charge from anions to cations, so they compare only between sites with like neighbours, and to about 0.03 electron. In our tests an imbalance of under 0.2 electron followed the gradient poorly.", "At Sr1, Sr2, Sr3 and N, a coarser mesh of k-points may change the gradient by up to a quarter, or by 0.04 × 10²¹ V/m² where it is small.", "Where the asymmetry is near 1, Vzz's sign and axis say little.", "The remaining notes are on the crystal's structure and ground state.", "The magnetic order is undecided, since the states that were compared may fill their orbitals differently.", "An earlier run with moments ended about 16 meV per atom below the ground state that is given, in a state of the electrons that the final runs didn't find again. So the crystal's energy is probably too high by about that, and the differences between its magnetic orders are in doubt."]}, "run_times": {"this_property": ["r²SCAN+rVV10 single point with electric field gradients, 2 runs (18 atoms, spin-polarised): 92 s (144 k-points) and 2.3 min (350 k-points) on 16 vCPUs.", "r²SCAN+rVV10 single point, 2 runs (18 atoms, 144 k-points, spin-polarised): 1.9 to 2.2 min each on 16 vCPUs (AMD EPYC).", "Together these used 2.1 vCPU-hours."]}}